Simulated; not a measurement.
{"formula": "In12Sn6Bi", "space_group": "R-3m", "property": "Bader charges", "method": {"name": "r²SCAN, with Bader's analysis of the density", "program": "our DFT code", "known_error": "In our tests on over 100 crystals, our DFT code's and VASP's mean charges of an element differed by 0.01 e in the median, and by about 0.3 e at most, in perchlorates, where our DFT code's match a calculation with all the electrons."}, "notes": ["Sites are numbered by element in the order of the structure's list, and are given only where an element's atoms differ by 0.05 e or more.", "A Bader charge is not an oxidation state: in a salt it's usually smaller, and in an alloy it also counts how the atoms share the space.", "Our own script averages the atoms' charges, and gives any maximum of the density on a bond between two like atoms of a non-metal or metalloid to those atoms.", "Electrons between the atoms, as in an electride, count as an atom's unless the density has a maximum there.", "The values leave out spin–orbit coupling.", "The remaining notes are on the crystal's structure and ground state.", "r²SCAN puts grey tin, the reference for Sn, about 0.1 eV per atom too far below white tin, the metal (against the real difference in Mehl et al., arXiv:2010.07168). So a metal's formation energy can be about 0.1 eV too high for each Sn atom, as our fit to measured intermetallics also finds, with a wide scatter. That changes its energy above the hull only where elemental Sn is a competing phase."], "values": {"mean_charges_e": {"In": 0.12, "Sn": -0.17, "Bi": -0.38}, "charges_of_unlike_sites_e": {"In1": 0.07, "In2": 0.16}, "mean_basin_volumes_Å3": {"In": 27.8, "Sn": 29.8, "Bi": 39.5}}, "structure": {"cell": {"a": 14.432, "c": 9.176}, "sites": [["In", "18f", 0.3806, 0, 0], ["In", "18h", 0.0853, 0.9147, 0.7512], ["Sn", "18h", 0.1303, 0.8697, 0.0727], ["Bi", "3b", 0, 0, 0.5]], "relaxed_in": "r²SCAN", "starting_structure": "a calculated one from the Alexandria database"}, "ground_state": {"method": "r²SCAN", "program": "our DFT code", "energy_above_hull_meV_per_atom": 94, "magnetic_order": "none"}, "run_times": {"this_property": ["Our DFT code, r²SCAN single point with Bader charges (19 atoms, 6×6×6 k-mesh): 37 s on 16 vCPUs (Intel Xeon)."]}}